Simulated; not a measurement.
{"formula": "PtTe", "space_group": "Cmcm", "property": "orbital make-up of the electronic states", "method": {"name": "r²SCAN, with Löwdin's projections of the states", "program": "our DFT code", "known_error": "In our tests on 61 crystals, our DFT code and VASP agreed within 0.05 eV on a centre and 1 point on a share nine times in ten, but another choice of orbitals often changes a share by 10 to 60% of itself, and typically moves a centre by 0.1 eV, or by 0.3 for an early metal's d and 0.7 for a metal's p."}, "notes": ["Our DFT code projects the states on free atoms' orbitals, made orthogonal by Löwdin's method, and our own script averages over energy, so counts and shares are approximate.", "A shell's centre is the mean energy of the middle 80% of its filled states, over all its element's atoms, and its marks are the means around their 10% and 90% points. Its count includes its share of the bonds, so a formally empty shell has one too.", "Energies are from the Fermi level, and states are counted down to −12 eV, or −17 for Te 5s and Te 5p. A shell may have gaps between its marks, so its centre is a mean and needn't be a level. Weight in a distant band can pull a mark far out, and the centre too.", "Densities of states are of both spins, and are converged to about 5%, except beside narrow peaks and in dips. Those at the Fermi level are averaged over about 0.1 eV, so beside a steep edge they take in its tail.", "The rest of the states lies in shells that aren't named, such as most elements' outer s, or in no orbital, as between the atoms. Most metals' empty p shells aren't projected on, so their neighbours' counts and shares take in part of that weight.", "These states are calculated without spin–orbit coupling, which would split Pt 5d and Te 5p."], "structure": {"cell": {"a": 5.385, "b": 7.609, "c": 4.362}, "sites": [["Pt", "4c", 0, 0.1113, 0.25], ["Te", "4c", 0, 0.6932, 0.25]], "relaxed_in": "r²SCAN", "starting_structure": "a calculated one from the Alexandria database"}, "values": {"filled_shells": {"Pt 5d": {"electrons_per_atom": 8.9, "centre_eV": -3.41, "lower_mark_eV": -5.5, "upper_mark_eV": -1.6}, "Te 5s": {"electrons_per_atom": 1.9, "centre_eV": -12.0, "lower_mark_eV": -13.3, "upper_mark_eV": -5.6}, "Te 5p": {"electrons_per_atom": 4.0, "centre_eV": -4.08, "lower_mark_eV": -6.7, "upper_mark_eV": -0.8}}, "states_at_the_fermi_level_per_eV_per_atom": 0.38, "mean_states_per_eV_per_atom_in_ranges_from_the_fermi_level": {"−1.5 to 0 eV": 0.56, "−0.3 to 0 eV": 0.44, "0 to 0.3 eV": 0.37, "0 to 1.5 eV": 0.41}, "shares_at_the_fermi_level_percent": {"Te 5p": 47, "Pt 5d": 42, "Te 5s": 4, "the rest": 7}, "states_at_the_fermi_level_per_eV_per_atom_of_its_element": {"Pt 5d": 0.31, "Te 5s": 0.029, "Te 5p": 0.35}}, "ground_state": {"method": "r²SCAN", "program": "our DFT code", "energy_above_hull_meV_per_atom": 109, "magnetic_order": "none"}, "notes_on_the_results": {"notes": ["Within 1.5 eV of the Fermi level the density of states, per eV and atom and averaged over about 0.1 eV, is highest (0.67) at −1.30 eV. Within 1.5 eV of the Fermi level it is lowest (0.37) at +0.10 eV.", "The remaining notes are on the crystal's structure and ground state.", "The crystal lies 109 meV per atom above another structure of this formula, a measured one (COD 8104022) in space group R-3m."]}, "run_times": {"this_property": ["Our DFT code, r²SCAN single point with density of states (4 atoms, 8×8×8 k-mesh, 15×15×15 k-mesh for the density of states): 41 s on 4 vCPUs (AMD EPYC)."]}}